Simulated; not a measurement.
{"formula": "CoNi2AuAl4", "space_group": "R-3m", "property": "Bader charges", "method": {"name": "r²SCAN, with Bader's analysis of the density", "program": "our DFT code", "known_error": "In our tests on over 100 crystals, our DFT code's and VASP's mean charges of an element differed by 0.01 e in the median, and by about 0.3 e at most, in perchlorates, where our DFT code's match a calculation with all the electrons."}, "notes": ["A Bader charge is not an oxidation state: in a salt it's usually smaller, and in an alloy it also counts how the atoms share the space.", "Our own script averages the atoms' charges, and gives any maximum of the density on a bond between two like atoms of a non-metal or metalloid to those atoms.", "Electrons between the atoms, as in an electride, count as an atom's unless the density has a maximum there.", "The values leave out spin–orbit coupling.", "The remaining notes are on the crystal's structure and ground state.", "r²SCAN puts the magnetic metals Cr, Fe and Co too low in energy beside many of their compounds, so one that has been made can seem unstable, most of all where that element is among its competing phases.", "r²SCAN can give a metal moments that are too large, or that the real one lacks, and can choose the wrong order."], "structure": {"cell": {"a": 4.138, "c": 20.762}, "sites": [["Co", "3a", 0, 0, 0], ["Ni", "6c", 0, 0, 0.2548], ["Au", "3b", 0, 0, 0.5], ["Al", "6c", 0, 0, 0.117], ["Al", "6c", 0, 0, 0.3707]], "relaxed_in": "r²SCAN", "starting_structure": "a calculated one from the Alexandria database"}, "values": {"mean_charges_e": {"Co": -2.0, "Ni": -1.5, "Au": -2.49, "Al": 1.87}, "mean_basin_volumes_Å3": {"Co": 18.7, "Ni": 17.0, "Au": 25.8, "Al": 6.0}}, "ground_state": {"method": "r²SCAN", "program": "our DFT code", "energy_above_hull_meV_per_atom": 74, "magnetic_order": "antiferromagnetic"}, "run_times": {"this_property": ["Our DFT code, r²SCAN single point with Bader charges (16 atoms, 432 k-points, spin-polarised): 45 s on 16 vCPUs (Intel Xeon)."]}}